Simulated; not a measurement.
{"material": "amorphous SiO₂/largely crystalline HfO₂ with an oxide layer of 75% Al and 25% B", "family": "dipole layers between amorphous silica and largely crystalline hafnia", "design": {"dopant": "Al", "codopant": "B", "share": 25}, "added_cations_1e14_per_cm2": {"Al": 5.44, "B": 1.81}, "method": "Learned potentials made this structure. NEP89 quenched the two films, and PET-MAD relaxed them, and then, with every mass set to 25 u, melted the middle of the stack at 5000 K, held it at 3200 K for 4.5 ps, cooled it to 1400 K in 9 ps and then to 100 K, and relaxed it. r²SCAN at 500 eV (PAW, Γ point, dipole correction) then relaxed it for up to 12 steps, towards 0.12 eV/Å. Atoms tagged 0 stayed where the potentials put them, and those tagged 2 moved as one body. The undoped stacks' and crystalline oxides' values were calculated beforehand in the DFT code, with the same PAW files. A threshold shift is the vacuum step of a blank, which is the same stack with a layer of HfO₂, less this stack's.", "check_against_measurements": "This method missed its check: for six elements, differences between mean shifts were 0.32 V off, where 0.25 was allowed and predicting no change gives 0.44. That supports a large change's direction, and not its size. The other quantities are unchecked. Measured with Al alone, in other stacks: +40 mV for each 10¹⁴/cm² (Suarez-Segovia et al., IEEE Electron Device Letters), and +0.12 V for 0.56 nm of its oxide (Zheng et al., IEEE Transactions on Electron Devices, 2022). No measured shift was compared for B.", "limits": "There is no silicon channel, gate metal or fixed charge, and the layer was put at the interface by hand. The potentials have no explicit long-range electrostatics. PET-MAD's energies favour large dipoles more than r²SCAN's do, so it probably exaggerates differences between layers. The slab's free faces can set its gap. The melt's height is fixed by an assumed volume for each oxide, which the added thickness mostly repeats.", "note": "This is one small glass. Its step scatters from glass to glass by 0.6 to 1.2 V, depending on the layer, so only the mean of many is a prediction. A state's shares are as the DFT code divides it among the atoms, and another division would give other shares.", "zero_of_the_shifts": "The blank only adds HfO₂ to HfO₂, which should shift nothing, yet its vacuum step lies 0.26 ± 0.05 V from that of the stack with no layer, for an unknown cause. So the zero of these shifts is unsure by about that much, and those from the blank were mostly more negative than the measured ones.", "threshold_shift_of_all_cells_V": {"mean": 0.13, "standard_error": 0.077, "cells": 128, "mean_from_the_stack_with_no_layer": 0.394}, "r2SCAN": {"vacuum_step_hafnia_less_silica_eV": -0.352, "slab_gap_eV": 3.631, "highest_filled_state_shares": {"O": 0.94, "Si": 0.0, "Hf": 0.06, "Al": 0.0, "B": 0.0}, "lowest_empty_state_shares": {"O": 0.45, "Si": 0.0, "Hf": 0.54, "Al": 0.0, "B": 0.0}, "threshold_shift_V": -1.323, "largest_force_left_eV_per_angstrom": 0.12, "dopants": {"Al": {"effective_coordination_number": 4.05, "oxygen_bond_angstrom": 1.784, "share_of_its_oxygens_on_Si": 0.2, "share_of_its_oxygens_on_Hf": 0.75}, "B": {"effective_coordination_number": 2.86, "oxygen_bond_angstrom": 1.377, "share_of_its_oxygens_on_Si": 0.0, "share_of_its_oxygens_on_Hf": 0.83}}, "Si_O_Si_bridges": 45, "oxygens_on_one_Si": 6, "O_O_bonds": 0}, "structure_from_the_learned_potentials": {"cell_angstrom": [10.5, 10.5, 29.0], "elements": "O O O Si O O O Si Si Si O O O O Si O O O O O O O O O O Si Si O O O Si Si O Si O O Si O O O Si Si Si O Si O O Si O O O O O O O O Si O Si O O Si Si O Si O Si Si O Si O O O Hf O O Hf O O Hf O O O Hf O O Hf Hf Hf O O Hf Hf O O O Hf Hf O O O O O O O Hf O Hf Hf Hf O O O O O O O Hf O O Hf O O Hf O Hf O O O Hf Hf O Hf O O O O O O O O Hf Hf O O Al Al Al O B O O O B O Al O O O O Al Al O O", "tags": "10011101101011011000001010011010111000100000101001110010001011000011011122122111111212222111221121222212211112121222111122112111111121211222212111111111111111111111", "positions_angstrom": [[8.651, 10.209, 12.352], [8.244, 7.063, 5.359], [1.873, 1.411, 7.178], [3.036, 3.936, 12.226], [3.203, 5.555, 12.7], [2.445, 6.297, 10.337], [1.326, 9.439, 7.447], [8.019, 5.143, 11.487], [9.57, 2.602, 9.722], [7.905, 9.722, 8.654], [6.389, 8.859, 12.38], [9.821, 8.393, 6.637], [9.565, 4.889, 12.075], [1.396, 2.973, 17.339], [4.308, 3.884, 6.568], [0.562, 9.575, 11.539], [5.755, 3.063, 10.106], [9.495, 9.501, 8.984], [7.973, 9.884, 5.444], [5.726, 4.216, 5.844], [7.394, 2.097, 5.711], [3.8, 10.243, 7.672], [8.124, 1.955, 10.032], [7.485, 3.846, 7.761], [7.636, 5.626, 9.938], [7.238, 3.66, 6.148], [0.405, 1.994, 6.928], [10.401, 2.44, 11.091], [7.381, 3.69, 11.875], [1.698, 5.361, 7.914], [5.989, 7.289, 12.474], [2.68, 9.256, 8.295], [3.306, 3.878, 10.637], [2.181, 9.6, 11.486], [9.489, 4.187, 9.477], [7.784, 0.582, 7.774], [1.443, 4.853, 6.384], [3.001, 4.612, 5.873], [4.166, 3.133, 13.006], [8.394, 4.509, 5.369], [8.338, 4.94, 8.619], [3.43, 1.327, 7.568], [1.965, 6.646, 8.853], [0.536, 7.417, 8.91], [9.973, 9.304, 12.691], [4.382, 4.26, 8.171], [9.617, 2.749, 13.644], [0.031, 8.687, 8.04], [7.431, 8.528, 7.616], [2.542, 9.638, 9.895], [5.258, 6.904, 13.838], [9.57, 7.776, 12.808], [0.649, 3.451, 6.291], [0.347, 5.81, 5.58], [7.149, 9.72, 10.065], [4.195, 2.248, 6.48], [9.213, 5.822, 5.896], [9.158, 5.789, 7.522], [6.898, 2.406, 10.997], [9.852, 1.128, 6.047], [4.92, 6.952, 11.267], [10.392, 3.458, 12.367], [8.248, 0.815, 6.22], [3.086, 7.684, 8.235], [8.273, 8.459, 6.201], [10.147, 2.132, 8.323], [3.334, 6.79, 11.585], [4.308, 3.33, 9.504], [3.798, 1.894, 9.04], [7.178, 10.073, 11.66], [2.704, 8.164, 12.155], [7.345, 6.336, 12.378], [9.18, 1.13, 21.365], [5.257, 9.967, 22.066], [1.627, 1.733, 14.794], [3.983, 2.824, 23.263], [5.456, 6.288, 21.753], [8.389, 2.533, 18.794], [9.506, 8.029, 20.939], [10.101, 3.688, 18.18], [0.517, 2.543, 19.65], [1.623, 6.967, 19.523], [6.699, 3.043, 14.691], [2.876, 7.85, 23.01], [10.135, 5.299, 19.374], [1.088, 4.5, 21.57], [5.35, 2.754, 21.723], [7.81, 1.088, 22.901], [0.419, 6.497, 21.553], [3.821, 3.683, 15.477], [5.945, 2.789, 19.615], [6.948, 1.005, 19.236], [2.636, 4.503, 22.873], [3.437, 9.805, 23.458], [8.792, 3.855, 21.051], [7.35, 6.752, 20.741], [0.018, 2.699, 21.83], [1.615, 1.226, 18.462], [6.056, 8.236, 22.555], [6.905, 6.075, 23.25], [3.842, 4.408, 21.228], [6.371, 4.473, 21.346], [5.443, 5.608, 16.204], [8.77, 9.609, 22.864], [1.182, 8.445, 22.1], [7.208, 6.249, 16.474], [0.56, 10.13, 19.371], [4.633, 10.219, 16.608], [7.399, 4.152, 19.548], [8.031, 7.709, 22.425], [9.153, 7.637, 18.266], [9.179, 2.758, 23.383], [0.433, 0.522, 16.936], [1.505, 2.833, 23.435], [1.607, 6.259, 23.314], [1.16, 0.842, 21.895], [6.601, 7.757, 17.56], [7.27, 8.142, 19.293], [8.409, 5.312, 14.873], [0.233, 5.482, 16.967], [10.268, 9.938, 21.302], [3.91, 7.878, 21.352], [8.047, 7.849, 15.216], [10.175, 1.154, 15.21], [6.194, 0.145, 23.641], [4.043, 5.7, 14.894], [8.354, 9.967, 19.153], [3.902, 8.756, 17.837], [8.697, 10.028, 16.049], [3.575, 7.571, 19.313], [1.508, 8.322, 15.407], [4.442, 1.088, 14.88], [7.942, 4.401, 22.748], [6.344, 9.531, 15.524], [6.473, 1.026, 21.336], [7.906, 4.959, 17.803], [9.338, 2.755, 16.131], [6.704, 2.84, 23.231], [9.335, 6.134, 22.761], [3.86, 1.028, 21.387], [4.061, 6.116, 23.272], [9.782, 9.51, 17.82], [2.736, 1.224, 23.034], [3.31, 0.928, 17.652], [5.122, 6.448, 19.605], [2.158, 3.174, 15.762], [8.333, 3.529, 14.826], [2.925, 0.602, 14.132], [0.795, 8.219, 17.203], [7.613, 9.182, 15.584], [1.426, 4.627, 15.096], [6.028, 0.643, 17.645], [5.977, 9.483, 20.076], [0.647, 5.557, 15.657], [2.875, 9.701, 15.206], [5.032, 2.688, 14.537], [1.483, 3.656, 12.583], [2.755, 0.256, 12.433], [6.496, 1.061, 11.822], [0.16, 9.804, 14.139], [9.081, 6.801, 14.149], [0.209, 6.685, 18.358], [0.24, 6.667, 14.879], [2.811, 6.93, 15.689]]}, "structure_after_r2SCAN": {"cell_angstrom": [10.5, 10.5, 29.0], "elements": "O O O Si O O O Si Si Si O O O O Si O O O O O O O O O O Si Si O O O Si Si O Si O O Si O O O Si Si Si O Si O O Si O O O O O O O O Si O Si O O Si Si O Si O Si Si O Si O O O Hf O O Hf O O Hf O O O Hf O O Hf Hf Hf O O Hf Hf O O O Hf Hf O O O O O O O Hf O Hf Hf Hf O O O O O O O Hf O O Hf O O Hf O Hf O O O Hf Hf O Hf O O O O O O O O Hf Hf O O Al Al Al O B O O O B O Al O O O O Al Al O O", "tags": "10011101101011011000001010011010111000100000101001110010001011000011011122122111111212222111221121222212211112121222111122112111111121211222212111111111111111111111", "positions_angstrom": [[8.656, 10.39, 12.288], [8.244, 7.063, 5.359], [1.873, 1.411, 7.178], [3.019, 4.042, 12.179], [3.249, 5.648, 12.674], [2.441, 6.351, 10.348], [1.326, 9.439, 7.447], [7.994, 5.25, 11.452], [9.574, 2.634, 9.716], [7.905, 9.722, 8.654], [6.407, 8.986, 12.384], [9.821, 8.393, 6.637], [9.55, 5.018, 11.984], [1.373, 3.25, 17.252], [4.308, 3.884, 6.568], [0.562, 9.717, 11.473], [5.742, 3.132, 10.099], [9.495, 9.501, 8.984], [7.973, 9.884, 5.444], [5.726, 4.216, 5.844], [7.394, 2.097, 5.711], [3.8, 10.243, 7.672], [8.109, 2.028, 10.023], [7.485, 3.846, 7.761], [7.628, 5.669, 9.889], [7.238, 3.66, 6.148], [0.405, 1.994, 6.928], [10.386, 2.504, 11.097], [7.369, 3.796, 11.849], [1.698, 5.361, 7.914], [5.986, 7.426, 12.442], [2.68, 9.256, 8.295], [3.271, 3.935, 10.587], [2.18, 9.695, 11.467], [9.514, 4.213, 9.447], [7.784, 0.582, 7.774], [1.443, 4.853, 6.384], [3.001, 4.612, 5.873], [4.131, 3.187, 12.927], [8.394, 4.509, 5.369], [8.338, 4.94, 8.619], [3.43, 1.327, 7.568], [1.965, 6.646, 8.853], [0.536, 7.417, 8.91], [9.967, 9.471, 12.628], [4.382, 4.26, 8.171], [9.575, 2.947, 13.599], [0.031, 8.687, 8.04], [7.431, 8.528, 7.616], [2.565, 9.657, 9.884], [5.308, 7.039, 13.833], [9.517, 7.952, 12.716], [0.649, 3.451, 6.291], [0.347, 5.81, 5.58], [7.142, 9.78, 10.057], [4.195, 2.248, 6.48], [9.213, 5.822, 5.896], [9.158, 5.789, 7.522], [6.893, 2.498, 10.991], [9.852, 1.128, 6.047], [4.889, 7.123, 11.253], [10.371, 3.601, 12.312], [8.248, 0.815, 6.22], [3.086, 7.684, 8.235], [8.273, 8.459, 6.201], [10.147, 2.132, 8.323], [3.316, 6.898, 11.58], [4.289, 3.341, 9.502], [3.798, 1.894, 9.04], [7.175, 10.19, 11.64], [2.647, 8.25, 12.165], [7.31, 6.461, 12.284], [9.028, 1.459, 21.225], [5.105, 10.295, 21.926], [1.613, 1.934, 14.69], [3.831, 3.153, 23.124], [5.304, 6.616, 21.613], [8.298, 2.895, 18.67], [9.312, 8.376, 20.76], [10.036, 3.973, 18.088], [0.418, 2.845, 19.545], [1.477, 7.258, 19.456], [6.659, 3.315, 14.634], [2.724, 8.178, 22.87], [10.006, 5.61, 19.247], [0.936, 4.829, 21.43], [5.198, 3.083, 21.583], [7.658, 1.416, 22.762], [0.267, 6.825, 21.413], [3.772, 3.891, 15.368], [5.858, 3.102, 19.472], [6.919, 1.347, 19.146], [2.484, 4.832, 22.733], [3.285, 10.133, 23.318], [8.648, 4.192, 20.918], [7.191, 7.073, 20.587], [-0.134, 3.027, 21.69], [1.628, 1.55, 18.399], [5.903, 8.564, 22.415], [6.753, 6.403, 23.111], [3.69, 4.736, 21.088], [6.218, 4.801, 21.206], [5.356, 5.851, 16.269], [8.618, 9.937, 22.724], [1.03, 8.773, 21.96], [7.117, 6.577, 16.379], [0.563, 10.434, 19.274], [4.635, 10.459, 16.541], [7.267, 4.51, 19.411], [7.879, 8.037, 22.285], [9.136, 7.966, 18.111], [9.027, 3.086, 23.243], [0.446, 0.829, 16.847], [1.353, 3.162, 23.296], [1.454, 6.587, 23.174], [1.008, 1.17, 21.755], [6.566, 8.063, 17.511], [7.342, 8.505, 19.194], [8.371, 5.572, 14.795], [0.231, 5.745, 16.872], [10.115, 10.266, 21.162], [3.758, 8.206, 21.212], [8.073, 8.14, 15.152], [10.13, 1.379, 15.134], [6.042, 0.473, 23.501], [4.039, 5.896, 14.894], [8.396, 10.349, 19.022], [3.878, 9.006, 17.742], [8.707, 10.342, 15.923], [3.446, 7.814, 19.193], [1.516, 8.549, 15.332], [4.442, 1.29, 14.822], [7.79, 4.729, 22.609], [6.357, 9.796, 15.435], [6.321, 1.354, 21.197], [7.832, 5.295, 17.662], [9.319, 3.007, 16.061], [6.552, 3.168, 23.092], [9.183, 6.462, 22.621], [3.708, 1.356, 21.248], [3.909, 6.444, 23.132], [9.83, 9.828, 17.728], [2.583, 1.552, 22.894], [3.277, 1.184, 17.53], [4.913, 6.637, 19.486], [2.102, 3.387, 15.659], [8.299, 3.788, 14.789], [2.926, 0.808, 14.061], [0.807, 8.49, 17.12], [7.631, 9.475, 15.484], [1.339, 4.816, 14.983], [6.016, 0.914, 17.56], [6.015, 9.79, 19.99], [0.63, 5.787, 15.561], [2.889, 9.904, 15.125], [5.011, 2.885, 14.477], [1.455, 3.826, 12.506], [2.772, 0.367, 12.377], [6.466, 1.159, 11.803], [0.16, 9.969, 14.062], [9.083, 7.055, 14.122], [0.139, 6.962, 18.234], [0.242, 6.909, 14.791], [2.771, 7.114, 15.629]]}, "run_times": ["melt and quench of 2 cells with the learned potential PET-MAD, 64 runs (164 atoms): 2,180 to 7,327 s each on 4 vCPUs (AMD EPYC, Intel Xeon).", "r²SCAN relaxation, 128 runs (164 atoms): 112 to 1,046 s each on 16 vCPUs (AMD EPYC, Intel Xeon).", "HSE06 single point, 4 runs (164 atoms): 366 to 703 s each on 16 vCPUs (AMD EPYC)."]}